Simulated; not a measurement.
{"formula": "C", "space_group": "Fd-3m", "property": "vacancy", "of": {"defect": "C vacancy", "charge": 0}, "method": {"name": "r²SCAN supercell, relaxed in a fixed cell", "program": "dft", "known_error": "In 25 pure metals the vacancy's energy was 0.3 eV from the measured one on average and up to 1.1 eV off, and five vacancies other than O's in compounds with a gap were 0.2 to 1.1 eV too low; no alloy or metallic compound was checked, and of magnetic compounds only two oxides, whose O vacancies were 0.3 and 0.9 eV too high."}, "notes": ["It is in a supercell of 128 atoms that repeats every 10.1 Å.", "Only the neutral defect was calculated, though in a crystal with a gap a charged one may cost less.", "The remaining notes are on the crystal's structure and ground state.", "A real form can lie above another if it is made at high pressure or temperature. DFT can also misrank two forms, as r²SCAN puts rutile above anatase, and hcp Co above bcc.", "The gap in r²SCAN is typically 20 to 30% too narrow, by our tests."], "caution": "The crystal's structure or ground state is in some doubt; see the notes after the results.", "structure": {"origin_choice": 2, "cell": {"a": 3.56}, "sites": [["C", "8a", 0.125, 0.125, 0.125]], "relaxed_in": "r²SCAN", "starting_structure": "a measured one from the Crystallography Open Database"}, "values": {"formation_energy_with_its_atom_put_in_its_element_eV": 6.25, "the_same_with_no_atom_moved_eV": 7.09, "formation_energy_with_its_atom_put_in_this_form_of_it_eV": 6.36, "element_as": "graphite (space group P6_3/mmc)", "change_of_net_moment_muB": 0.0}, "measured": ["Measured on C (graphite, P63/mmc): vacancy formation energy 7 eV (experimental estimate).", "Measured on C (graphite, P63/mmc): vacancy formation energy 7 eV (for C)."], "ground_state": {"method": "r²SCAN", "program": "dft", "energy_above_hull_meV_per_atom": 113, "magnetic_order": "none"}, "notes_on_the_results": {"notes": ["Relaxing moves the nearest atoms: 4 C by 0.12 Å outwards.", "Some of its spins oppose each other, with up to 0.3 μB on one atom. The crystal's gap in r²SCAN is 4.36 eV, and the vacancy leaves 2.0 electrons in it, about 0.5 eV above the valence band (from 0.3 to 0.9 eV in this cell), and 2.0 empty states in it, about 2.1 eV above the valence band, and 2.0 empty states in it, about 2.8 eV above the valence band.", "A learned potential (PET-OMat) gave DFT its first guess, and found no other low minimum by pushing the atoms around this vacancy.", "The remaining notes are on the crystal's structure and ground state.", "Another structure of this formula, a measured one (COD 1200018) in space group R-3m, whose strongest bonds, judged by their lengths, form layers, lies 113 meV per atom below the crystal."]}, "run_times": {"this_property": ["The learned potential PET-OMat, relaxations of a supercell with a vacancy (127 atoms, 1 defect position): 57 s on 16 vCPUs (Intel Xeon).", "r²SCAN relaxation in a fixed cell, 2 runs (127 atoms, 2×2×2 k-mesh, 4 steps): 52 s and 1.7 min (spin-polarised) on 16 vCPUs (Intel Xeon).", "r²SCAN relaxation in a fixed cell, 2 runs (2×2×2 k-mesh): 3.1 min (128 atoms, 4 steps) and 21 min (127 atoms, spin-polarised, 5 steps) on 4 vCPUs (Intel Xeon).", "r²SCAN single point, 2 runs (127 atoms, 2×2×2 k-mesh, spin-polarised): 41 to 49 s each on 16 vCPUs (AMD EPYC).", "r²SCAN single point, 8 runs: from 1 s (2 atoms, 8×8×8 k-mesh) to 8.0 min (127 atoms, 3×3×3 k-mesh, spin-polarised) on 4 vCPUs, summing to 26 min.", "Together these used 4.6 vCPU-hours.", "Its runs, timed or not, include those on the perfect crystal, but not any shared ones behind its element's energy."]}}